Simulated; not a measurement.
{"material": "amorphous Si₀.₇Y₀.₃O₁.₈₅ on InAlAs₂", "family": "amorphous insulators on silicon, germanium and other cubic channels", "design": {"channel": "InAlAs2", "host": "Si", "guest": "Y", "share": 0.3, "nitrogen": 0}, "what": "one periodic stack of amorphous Si₀.₇Y₀.₃O₁.₈₅ and InAlAs₂(001), with two interfaces", "formula": "Al24In24Y16As40O110Si37", "method": "A stack is periodic, with two abrupt interfaces on InAlAs₂(001), and has no native oxide, interlayer, hydrogen or fixed charge. Both of the channel's faces end in Al and In. The insulator has just enough extra anions to take the electrons of the faces' cut bonds. The channel is an unstrained, ordered cell of eight atoms, and not a random alloy. The insulator was melted and quenched between the faces by the learned potential PET-MAD, with every mass set to 25 u, under restraints that keep the channel whole, its back bonds free of anions, the anions apart and the film unpolarised. Then r²SCAN relaxed it for up to about eight steps at one k-point, with the channel's inner planes held, and lined up the two sides by the potentials at their atoms. The insulator's edges are medians over 6 cells of the glass alone, which PET-MAD quenched and r²SCAN relaxed. They are from PBE0 with 1/ε∞ of exact exchange, in one snapshot of PET-MAD's zero-point and 300 K vibrations. The channel's edges are HSE06's at r²SCAN's lattice, with the valence edge raised as spin–orbit coupling raises r²SCAN's. The code is our DFT code, but for the channel's lattice and spin–orbit shift and the glass's ε∞, which are VASP's.", "check_against_measurements": {"summary": "This method failed its check, against internal photoemission from one group on 12 channels and photoemission from seven groups on silicon. Between channels, a change in the insulator's conduction edge over the channel's valence edge was 0.68 eV off (root mean square), where 0.5 was allowed and predicting no change gives 0.70. A change of insulator was 0.69 eV off for electrons, against 0.64, and 0.87 for holes, against 0.92. Without silica, both were about twice as far off as predicting no change. Against internal photoemission, the conduction edges of insulators other than silica lay 0.5 eV too low on silicon, on average, and 0.5 eV too high on germanium. Barriers for holes were 0.7 eV too high on average, and Al₂O₃'s and HfO₂'s on silicon 0.9 to 2.3 eV too high. Nine of the alloy channels weren't compared, SiGe among them. The channel's gap, which the barrier for electrons subtracts, is unchecked, as are the density, the permittivity and the bonds.", "properties": {}}, "caveats": ["The potential feels no long-range field, and it sets where the ions near the interface end up, and so the interface's dipole. Melting eight pairs again in r²SCAN moved their mean barriers by up to 0.7 eV, and the standard errors leave that out.", "A stack has a gap if r²SCAN gives it over 0.3 eV at its one k-point. The others are averaged in, and the mean is unsound if they are the majority.", "By our own rule, a cell is partly crystallised if its cations' strongest Bragg peak is over half a perfect crystal's. Glassy ones have 0.15 to 0.4 of it, and some lie between.", "The hybrid's gaps of these glasses can miss those of real films by about 2 eV either way. Silica's is 9.9 eV against a measured 8.9 (Afanas'ev and Stesmans, 2000)."], "this_stack": {"electron_barrier_ev": 2.491, "hole_barrier_ev": 3.959, "r2scan_gap_at_one_k_point_ev": 1.596}, "mean_of_all_stacks": {"electron_barrier_ev": 2.525, "hole_barrier_ev": 3.926, "percent_with_a_gap": 100.0}, "partly_crystallised": false, "strongest_bragg_peak_of_the_cations": 0.124, "mean_atom_of_the_channel_faces": {"bonds_to_insulator_anions": 2.25, "bonds_to_insulator_cations": 0.188, "bonds_along_the_face": 0.0, "share_with_under_four_bonds": 0.0}, "largest_force_left_ev_angstrom": 0.057, "quench_ps": 13.8, "structure_from_learned_potential": {"lattice_angstrom": [[11.771, 0.0, 0.0], [0.0, 11.771, 0.0], [0.0, 0.0, 32.526]], "sites_fractional": [["Al", 0.9977, 0.0516, 0.4663], ["In", 0.2282, 0.2003, 0.4436], ["Al", 0.0003, 0.5038, 0.4722], ["In", 0.2858, 0.759, 0.4432], ["Al", 0.4771, 0.999, 0.4469], ["In", 0.7027, 0.1988, 0.4514], ["Al", 0.4789, 0.5476, 0.4591], ["In", 0.7316, 0.7163, 0.4417], ["As", 0.099, 0.3672, 0.4152], ["As", 0.3791, 0.1162, 0.3965], ["As", 0.0999, 0.8665, 0.4141], ["As", 0.3846, 0.6145, 0.3959], ["As", 0.5982, 0.37, 0.4134], ["As", 0.8758, 0.1149, 0.4076], ["As", 0.6044, 0.8669, 0.4068], ["As", 0.8928, 0.6002, 0.4107], ["Al", 0.991, 0.2486, 0.364], ["In", 0.2301, 0.9803, 0.3616], ["Al", 0.0002, 0.7434, 0.3648], ["In", 0.2333, 0.4826, 0.3627], ["Al", 0.5008, 0.2537, 0.3615], ["In", 0.7444, 0.9907, 0.3611], ["Al", 0.4975, 0.7474, 0.3581], ["In", 0.7411, 0.4824, 0.3651], ["As", 0.1142, 0.125, 0.3167], ["As", 0.3858, 0.375, 0.3167], ["As", 0.1142, 0.625, 0.3167], ["As", 0.3858, 0.875, 0.3167], ["As", 0.6142, 0.125, 0.3167], ["As", 0.8858, 0.375, 0.3167], ["As", 0.6142, 0.625, 0.3167], ["As", 0.8858, 0.875, 0.3167], ["Al", 0.0, 0.0, 0.2714], ["In", 0.25, 0.25, 0.2714], ["Al", 0.0, 0.5, 0.2714], ["In", 0.25, 0.75, 0.2714], ["Al", 0.5, 0.0, 0.2714], ["In", 0.75, 0.25, 0.2714], ["Al", 0.5, 0.5, 0.2714], ["In", 0.75, 0.75, 0.2714], ["As", 0.1142, 0.375, 0.2262], ["As", 0.3858, 0.125, 0.2262], ["As", 0.1142, 0.875, 0.2262], ["As", 0.3858, 0.625, 0.2262], ["As", 0.6142, 0.375, 0.2262], ["As", 0.8858, 0.125, 0.2262], ["As", 0.6142, 0.875, 0.2262], ["As", 0.8858, 0.625, 0.2262], ["Al", 0.0, 0.25, 0.1809], ["In", 0.25, 0.0, 0.1809], ["Al", 0.0, 0.75, 0.1809], ["In", 0.25, 0.5, 0.1809], ["Al", 0.5, 0.25, 0.1809], ["In", 0.75, 0.0, 0.1809], ["Al", 0.5, 0.75, 0.1809], ["In", 0.75, 0.5, 0.1809], ["As", 0.1142, 0.125, 0.1357], ["As", 0.3858, 0.375, 0.1357], ["As", 0.1142, 0.625, 0.1357], ["As", 0.3858, 0.875, 0.1357], ["As", 0.6142, 0.125, 0.1357], ["As", 0.8858, 0.375, 0.1357], ["As", 0.6142, 0.625, 0.1357], ["As", 0.8858, 0.875, 0.1357], ["Al", 0.9964, 0.0024, 0.0886], ["In", 0.2642, 0.2349, 0.0939], ["Al", 0.0008, 0.4975, 0.0914], ["In", 0.2518, 0.7533, 0.0894], ["Al", 0.5124, 0.9892, 0.0889], ["In", 0.7578, 0.2442, 0.09], ["Al", 0.4918, 0.5124, 0.0944], ["In", 0.764, 0.7406, 0.0894], ["As", 0.1297, 0.3649, 0.0531], ["As", 0.4006, 0.1207, 0.0457], ["As", 0.115, 0.8768, 0.0444], ["As", 0.4036, 0.6362, 0.042], ["As", 0.6208, 0.3975, 0.0584], ["As", 0.8982, 0.1386, 0.0404], ["As", 0.6377, 0.8677, 0.0411], ["As", 0.9099, 0.6278, 0.0441], ["Al", 0.0517, 0.2531, 0.9958], ["In", 0.233, 0.0296, 0.0046], ["Al", 0.0874, 0.7286, 0.988], ["In", 0.2707, 0.4859, 0.0116], ["Al", 0.5099, 0.2807, 0.0151], ["In", 0.7706, 0.0035, 0.9947], ["Al", 0.5436, 0.7302, 0.991], ["In", 0.7557, 0.506, 0.0095], ["Si", 0.6747, 0.6202, 0.9165], ["Si", 0.9655, 0.2468, 0.8722], ["Y", 0.3692, 0.5099, 0.7614], ["Y", 0.0211, 0.1359, 0.7161], ["Si", 0.6234, 0.184, 0.9435], ["O", 0.0272, 0.3648, 0.5952], ["O", 0.916, 0.7538, 0.6786], ["O", 0.9854, 0.7234, 0.8819], ["O", 0.4562, 0.4085, 0.9006], ["Si", 0.2947, 0.1672, 0.6654], ["O", 0.3129, 0.295, 0.6447], ["O", 0.1362, 0.495, 0.9028], ["O", 0.2615, 0.2655, 0.5016], ["Y", 0.05, 0.0445, 0.6129], ["Si", 0.7748, 0.3755, 0.92], ["O", 0.6257, 0.2215, 0.9907], ["O", 0.6906, 0.5364, 0.555], ["O", 0.0703, 0.8939, 0.7153], ["Si", 0.8424, 0.6688, 0.7091], ["Si", 0.0613, 0.4926, 0.9451], ["O", 0.2839, 0.8248, 0.8868], ["O", 0.4341, 0.681, 0.4808], ["Si", 0.269, 0.4223, 0.6578], ["O", 0.9093, 0.4728, 0.6462], ["O", 0.5684, 0.8963, 0.8712], ["Si", 0.0667, 0.6112, 0.7345], ["O", 0.0713, 0.856, 0.8267], ["Y", 0.0839, 0.2843, 0.5374], ["O", 0.2275, 0.6871, 0.8255], ["Si", 0.346, 0.367, 0.5161], ["O", 0.5695, 0.2275, 0.6012], ["O", 0.7091, 0.4903, 0.9037], ["Si", 0.9667, 0.9968, 0.9123], ["O", 0.5103, 0.8633, 0.622], ["Y", 0.4912, 0.9639, 0.9227], ["O", 0.8645, 0.1905, 0.7482], ["O", 0.2597, 0.7475, 0.511], ["O", 0.9503, 0.1466, 0.5667], ["O", 0.0984, 0.2918, 0.8741], ["O", 0.7452, 0.3043, 0.8106], ["Si", 0.0679, 0.3969, 0.7765], ["Y", 0.3083, 0.8756, 0.6324], ["Y", 0.5569, 0.1232, 0.5408], ["Si", 0.4087, 0.3111, 0.9321], ["O", 0.6421, 0.7705, 0.8081], ["O", 0.6275, 0.6227, 0.9652], ["Y", 0.8756, 0.4771, 0.5754], ["O", 0.6818, 0.7875, 0.5949], ["Si", 0.8787, 0.1272, 0.5247], ["O", 0.9577, 0.4241, 0.5148], ["O", 0.4707, 0.5057, 0.8242], ["Y", 0.867, 0.8309, 0.5487], ["O", 0.9365, 0.5757, 0.725], ["O", 0.4353, 0.7536, 0.8333], ["O", 0.5541, 0.7121, 0.5418], ["Si", 0.7603, 0.7128, 0.7934], ["O", 0.6586, 0.3842, 0.7353], ["Y", 0.2351, 0.9315, 0.5149], ["O", 0.0439, 0.3676, 0.9624], ["Si", 0.8154, 0.9983, 0.639], ["O", 0.1326, 0.2812, 0.7654], ["O", 0.7511, 0.1062, 0.6178], ["Si", 0.3906, 0.7135, 0.5268], ["O", 0.1344, 0.4973, 0.7487], ["O", 0.3515, 0.6033, 0.8852], ["O", 0.3782, 0.6002, 0.5567], ["O", 0.4814, 0.823, 0.9588], ["Si", 0.0655, 0.6808, 0.5378], ["O", 0.1025, 0.9533, 0.9112], ["O", 0.3705, 0.1739, 0.7066], ["O", 0.9868, 0.1314, 0.8988], ["O", 0.9412, 0.2142, 0.8253], ["O", 0.9425, 0.5538, 0.9335], ["O", 0.8855, 0.9358, 0.6023], ["O", 0.9636, 0.1898, 0.4912], ["Y", 0.2034, 0.1378, 0.8964], ["Si", 0.2625, 0.5418, 0.5737], ["O", 0.4047, 0.8271, 0.5588], ["Y", 0.6381, 0.4438, 0.7962], ["O", 0.9711, 0.2812, 0.6749], ["O", 0.1436, 0.0613, 0.4773], ["O", 0.283, 0.136, 0.839], ["Si", 0.1512, 0.4171, 0.8628], ["O", 0.3415, 0.4544, 0.6977], ["Si", 0.6942, 0.2306, 0.623], ["O", 0.7464, 0.3425, 0.5989], ["O", 0.592, 0.6718, 0.8819], ["O", 0.2326, 0.8445, 0.7693], ["O", 0.1322, 0.1457, 0.9753], ["O", 0.3862, 0.4483, 0.4797], ["O", 0.3, 0.5072, 0.6199], ["O", 0.6813, 0.2622, 0.671], ["Si", 0.2876, 0.0938, 0.5823], ["O", 0.2821, 0.4178, 0.8473], ["O", 0.599, 0.948, 0.5491], ["O", 0.2917, 0.9098, 0.695], ["O", 0.0735, 0.6169, 0.4934], ["O", 0.4247, 0.3409, 0.7651], ["O", 0.5266, 0.5712, 0.7305], ["O", 0.1336, 0.4269, 0.6642], ["O", 0.1819, 0.0565, 0.7485], ["Si", 0.635, 0.8196, 0.6409], ["O", 0.2439, 0.4284, 0.5459], ["O", 0.488, 0.1926, 0.9282], ["O", 0.5656, 0.4885, 0.655], ["O", 0.3715, 0.079, 0.5445], ["Si", 0.658, 0.6338, 0.5219], ["O", 0.8856, 0.3424, 0.8919], ["O", 0.9209, 0.0412, 0.6674], ["O", 0.8588, 0.779, 0.8184], ["O", 0.7549, 0.725, 0.5079], ["O", 0.8014, 0.3875, 0.9676], ["Y", 0.5681, 0.4192, 0.5888], ["O", 0.653, 0.0498, 0.9438], ["Y", 0.8131, 0.3765, 0.7005], ["O", 0.6937, 0.2643, 0.9129], ["O", 0.1557, 0.626, 0.5719], ["O", 0.4211, 0.3568, 0.9802], ["Si", 0.2006, 0.9298, 0.7311], ["O", 0.9002, 0.9941, 0.5067], ["O", 0.3495, 0.0821, 0.6284], ["Si", 0.6012, 0.5864, 0.6887], ["Si", 0.1486, 0.7742, 0.7988], ["Si", 0.5653, 0.7767, 0.849], ["Si", 0.9194, 0.6873, 0.9236], ["O", 0.9028, 0.9873, 0.9542], ["Si", 0.551, 0.836, 0.5703], ["Si", 0.0509, 0.7961, 0.6792], ["O", 0.0565, 0.8196, 0.5345], ["O", 0.9311, 0.3823, 0.7689], ["O", 0.7869, 0.7441, 0.745], ["O", 0.9401, 0.6533, 0.5597], ["Si", 0.0141, 0.3828, 0.6444], ["O", 0.7551, 0.5795, 0.8001], ["O", 0.7441, 0.5784, 0.6934], ["O", 0.3691, 0.9174, 0.4679], ["O", 0.2154, 0.9706, 0.5835], ["O", 0.1615, 0.1279, 0.6666], ["O", 0.2817, 0.2808, 0.9235], ["Si", 0.3254, 0.7176, 0.8592], ["O", 0.1829, 0.1791, 0.5815], ["O", 0.1204, 0.6807, 0.696], ["O", 0.7478, 0.1688, 0.5192], ["O", 0.4562, 0.3328, 0.5433], ["O", 0.5619, 0.097, 0.4733], ["Y", 0.5091, 0.3281, 0.7028], ["O", 0.0623, 0.6943, 0.7736], ["O", 0.1283, 0.5772, 0.9786], ["O", 0.0778, 0.4497, 0.8227], ["O", 0.6222, 0.5765, 0.4778], ["Y", 0.2937, 0.1909, 0.7774], ["Si", 0.2172, 0.8818, 0.9252], ["Si", 0.9524, 0.8228, 0.8493], ["O", 0.9071, 0.9333, 0.8739], ["O", 0.1102, 0.8455, 0.6386], ["Si", 0.3965, 0.4843, 0.8648], ["O", 0.5981, 0.7185, 0.6715], ["O", 0.7849, 0.7023, 0.9173], ["O", 0.1985, 0.7936, 0.961], ["Si", 0.8595, 0.2671, 0.789], ["O", 0.9651, 0.759, 0.9615], ["O", 0.2973, 0.9915, 0.9385], ["O", 0.7189, 0.9151, 0.6602]]}, "structure_after_r2scan": {"lattice_angstrom": [[11.771, 0.0, 0.0], [0.0, 11.771, 0.0], [0.0, 0.0, 32.526]], "sites_fractional": [["Al", 0.9916, 0.0613, 0.4661], ["In", 0.2246, 0.2059, 0.4435], ["Al", 0.9959, 0.5124, 0.4713], ["In", 0.2811, 0.765, 0.4425], ["Al", 0.4742, 0.0042, 0.4472], ["In", 0.6986, 0.2054, 0.4511], ["Al", 0.4739, 0.5568, 0.4586], ["In", 0.7283, 0.7218, 0.4414], ["As", 0.0958, 0.3712, 0.4148], ["As", 0.3768, 0.1215, 0.397], ["As", 0.0974, 0.8711, 0.4138], ["As", 0.3817, 0.6203, 0.3954], ["As", 0.5953, 0.3748, 0.4136], ["As", 0.8713, 0.1217, 0.4076], ["As", 0.6025, 0.8714, 0.407], ["As", 0.8901, 0.6071, 0.4105], ["Al", 0.9907, 0.2499, 0.3637], ["In", 0.2316, 0.9824, 0.362], ["Al", 0.0006, 0.7465, 0.3643], ["In", 0.234, 0.4833, 0.3628], ["Al", 0.5011, 0.2548, 0.3615], ["In", 0.7455, 0.9922, 0.3613], ["Al", 0.4982, 0.7494, 0.3581], ["In", 0.7412, 0.4842, 0.3652], ["As", 0.1142, 0.125, 0.3167], ["As", 0.3858, 0.375, 0.3167], ["As", 0.1142, 0.625, 0.3167], ["As", 0.3858, 0.875, 0.3167], ["As", 0.6142, 0.125, 0.3167], ["As", 0.8858, 0.375, 0.3167], ["As", 0.6142, 0.625, 0.3167], ["As", 0.8858, 0.875, 0.3167], ["Al", 0.0, 0.0, 0.2714], ["In", 0.25, 0.25, 0.2714], ["Al", 0.0, 0.5, 0.2714], ["In", 0.25, 0.75, 0.2714], ["Al", 0.5, 0.0, 0.2714], ["In", 0.75, 0.25, 0.2714], ["Al", 0.5, 0.5, 0.2714], ["In", 0.75, 0.75, 0.2714], ["As", 0.1142, 0.375, 0.2262], ["As", 0.3858, 0.125, 0.2262], ["As", 0.1142, 0.875, 0.2262], ["As", 0.3858, 0.625, 0.2262], ["As", 0.6142, 0.375, 0.2262], ["As", 0.8858, 0.125, 0.2262], ["As", 0.6142, 0.875, 0.2262], ["As", 0.8858, 0.625, 0.2262], ["Al", 0.0, 0.25, 0.1809], ["In", 0.25, 0.0, 0.1809], ["Al", 0.0, 0.75, 0.1809], ["In", 0.25, 0.5, 0.1809], ["Al", 0.5, 0.25, 0.1809], ["In", 0.75, 0.0, 0.1809], ["Al", 0.5, 0.75, 0.1809], ["In", 0.75, 0.5, 0.1809], ["As", 0.1142, 0.125, 0.1357], ["As", 0.3858, 0.375, 0.1357], ["As", 0.1142, 0.625, 0.1357], ["As", 0.3858, 0.875, 0.1357], ["As", 0.6142, 0.125, 0.1357], ["As", 0.8858, 0.375, 0.1357], ["As", 0.6142, 0.625, 0.1357], ["As", 0.8858, 0.875, 0.1357], ["Al", 0.9949, 0.0031, 0.0881], ["In", 0.2615, 0.2377, 0.0932], ["Al", 0.9986, 0.4992, 0.0907], ["In", 0.2493, 0.7557, 0.0892], ["Al", 0.5097, 0.9904, 0.0881], ["In", 0.7563, 0.2459, 0.0901], ["Al", 0.4917, 0.5123, 0.0937], ["In", 0.7608, 0.7434, 0.0886], ["As", 0.124, 0.3642, 0.0512], ["As", 0.3964, 0.1214, 0.044], ["As", 0.1104, 0.8751, 0.043], ["As", 0.4003, 0.6375, 0.0412], ["As", 0.6182, 0.3958, 0.0565], ["As", 0.8951, 0.1398, 0.0392], ["As", 0.6312, 0.8675, 0.0389], ["As", 0.9067, 0.6293, 0.0423], ["Al", 0.0466, 0.2525, 0.9937], ["In", 0.2274, 0.0299, 0.0028], ["Al", 0.0782, 0.7285, 0.9859], ["In", 0.2646, 0.4887, 0.0111], ["Al", 0.5048, 0.2809, 0.0129], ["In", 0.762, 0.0084, 0.9936], ["Al", 0.536, 0.7286, 0.9889], ["In", 0.7515, 0.5058, 0.0074], ["Si", 0.6663, 0.62, 0.9141], ["Si", 0.9569, 0.2468, 0.8691], ["Y", 0.3592, 0.5189, 0.7603], ["Y", 0.01, 0.1453, 0.7151], ["Si", 0.615, 0.1845, 0.9404], ["O", 0.0188, 0.3755, 0.5942], ["O", 0.9025, 0.7645, 0.6767], ["O", 0.9747, 0.7193, 0.8783], ["O", 0.4475, 0.4104, 0.8984], ["Si", 0.2831, 0.1771, 0.6644], ["O", 0.2983, 0.3052, 0.6437], ["O", 0.1276, 0.4951, 0.901], ["O", 0.2537, 0.2766, 0.501], ["Y", 0.04, 0.0529, 0.6125], ["Si", 0.7659, 0.3759, 0.9168], ["O", 0.6192, 0.2217, 0.9875], ["O", 0.6819, 0.5499, 0.5551], ["O", 0.0577, 0.9026, 0.714], ["Si", 0.829, 0.6785, 0.7067], ["Si", 0.0535, 0.4924, 0.9435], ["O", 0.2696, 0.8246, 0.8838], ["O", 0.4282, 0.6885, 0.4805], ["Si", 0.2579, 0.4331, 0.657], ["O", 0.8978, 0.4822, 0.6446], ["O", 0.557, 0.8979, 0.8693], ["Si", 0.0531, 0.6188, 0.7317], ["O", 0.0615, 0.8581, 0.8252], ["Y", 0.0768, 0.2948, 0.5367], ["O", 0.2193, 0.6884, 0.8216], ["Si", 0.3382, 0.3784, 0.515], ["O", 0.5579, 0.2404, 0.6009], ["O", 0.7009, 0.4907, 0.8999], ["Si", 0.9579, 0.9976, 0.9106], ["O", 0.4973, 0.8793, 0.6224], ["Y", 0.4834, 0.9641, 0.9217], ["O", 0.8507, 0.2023, 0.7451], ["O", 0.2546, 0.7553, 0.5105], ["O", 0.9421, 0.1564, 0.5667], ["O", 0.0895, 0.2925, 0.8707], ["O", 0.7361, 0.3121, 0.809], ["Si", 0.0585, 0.4045, 0.7745], ["Y", 0.2972, 0.8863, 0.6315], ["Y", 0.5483, 0.1351, 0.5404], ["Si", 0.4008, 0.3124, 0.9302], ["O", 0.6309, 0.7738, 0.8063], ["O", 0.6197, 0.6213, 0.9625], ["Y", 0.8668, 0.4868, 0.5739], ["O", 0.6661, 0.7972, 0.5962], ["Si", 0.872, 0.1367, 0.5246], ["O", 0.952, 0.4342, 0.5141], ["O", 0.4596, 0.5101, 0.8226], ["Y", 0.8639, 0.8411, 0.5476], ["O", 0.9224, 0.5845, 0.7224], ["O", 0.425, 0.754, 0.8315], ["O", 0.5465, 0.7264, 0.5405], ["Si", 0.7495, 0.7186, 0.791], ["O", 0.6475, 0.3959, 0.734], ["Y", 0.2295, 0.9386, 0.5141], ["O", 0.0362, 0.3666, 0.96], ["Si", 0.8028, 0.0095, 0.6384], ["O", 0.1238, 0.2894, 0.7633], ["O", 0.738, 0.1168, 0.6169], ["Si", 0.386, 0.723, 0.5265], ["O", 0.1205, 0.5049, 0.7459], ["O", 0.3391, 0.6043, 0.8831], ["O", 0.3741, 0.6097, 0.5567], ["O", 0.4746, 0.8194, 0.9556], ["Si", 0.0607, 0.69, 0.5367], ["O", 0.093, 0.9538, 0.9096], ["O", 0.3596, 0.1836, 0.7052], ["O", 0.9789, 0.1304, 0.8949], ["O", 0.9316, 0.2168, 0.8219], ["O", 0.9346, 0.553, 0.9313], ["O", 0.8721, 0.946, 0.6016], ["O", 0.9577, 0.1986, 0.4911], ["Y", 0.1951, 0.1393, 0.8952], ["Si", 0.2568, 0.5527, 0.573], ["O", 0.3964, 0.8365, 0.5589], ["Y", 0.6279, 0.4505, 0.7955], ["O", 0.9631, 0.2928, 0.6741], ["O", 0.1375, 0.0691, 0.4769], ["O", 0.2731, 0.1402, 0.8375], ["Si", 0.1419, 0.4185, 0.8608], ["O", 0.3302, 0.4643, 0.6969], ["Si", 0.6837, 0.2426, 0.6218], ["O", 0.736, 0.3522, 0.5966], ["O", 0.5835, 0.6723, 0.8795], ["O", 0.2207, 0.8505, 0.7673], ["O", 0.1269, 0.1453, 0.9726], ["O", 0.3793, 0.4573, 0.478], ["O", 0.2925, 0.5167, 0.6191], ["O", 0.6725, 0.2761, 0.6696], ["Si", 0.2783, 0.1037, 0.5812], ["O", 0.2729, 0.418, 0.8452], ["O", 0.5886, 0.9606, 0.5495], ["O", 0.279, 0.9185, 0.6938], ["O", 0.07, 0.6252, 0.4927], ["O", 0.4152, 0.3498, 0.7632], ["O", 0.5147, 0.5816, 0.7297], ["O", 0.1226, 0.4416, 0.6628], ["O", 0.1701, 0.0646, 0.7474], ["Si", 0.6198, 0.8331, 0.6418], ["O", 0.2369, 0.4409, 0.5446], ["O", 0.4795, 0.194, 0.9253], ["O", 0.5515, 0.5007, 0.654], ["O", 0.3633, 0.0891, 0.5437], ["Si", 0.6507, 0.6465, 0.5217], ["O", 0.8769, 0.3421, 0.8888], ["O", 0.9085, 0.053, 0.6664], ["O", 0.849, 0.7844, 0.8155], ["O", 0.7489, 0.7364, 0.5079], ["O", 0.7925, 0.388, 0.9644], ["Y", 0.558, 0.4317, 0.5879], ["O", 0.6452, 0.0505, 0.9409], ["Y", 0.8033, 0.3869, 0.6999], ["O", 0.6848, 0.2647, 0.9096], ["O", 0.1505, 0.6378, 0.5716], ["O", 0.4157, 0.3569, 0.978], ["Si", 0.1882, 0.938, 0.7299], ["O", 0.8939, 0.0036, 0.5065], ["O", 0.3393, 0.0933, 0.6274], ["Si", 0.5873, 0.598, 0.6877], ["Si", 0.1385, 0.7779, 0.7966], ["Si", 0.5547, 0.778, 0.8474], ["Si", 0.9113, 0.686, 0.9209], ["O", 0.8937, 0.9941, 0.9524], ["Si", 0.5413, 0.8484, 0.5708], ["Si", 0.0376, 0.8064, 0.6776], ["O", 0.0514, 0.8289, 0.5332], ["O", 0.9217, 0.39, 0.7674], ["O", 0.7729, 0.7529, 0.7427], ["O", 0.9347, 0.6626, 0.5581], ["Si", 0.0041, 0.394, 0.6433], ["O", 0.7467, 0.5849, 0.7965], ["O", 0.7304, 0.5901, 0.6904], ["O", 0.3649, 0.9232, 0.4676], ["O", 0.2065, 0.9805, 0.5825], ["O", 0.1506, 0.1359, 0.6656], ["O", 0.2735, 0.2839, 0.921], ["Si", 0.3142, 0.7184, 0.8568], ["O", 0.1732, 0.1882, 0.5805], ["O", 0.1061, 0.6897, 0.6934], ["O", 0.7416, 0.1786, 0.5186], ["O", 0.4484, 0.345, 0.5422], ["O", 0.558, 0.1038, 0.4732], ["Y", 0.4989, 0.3377, 0.7016], ["O", 0.0509, 0.701, 0.7709], ["O", 0.12, 0.5773, 0.9766], ["O", 0.0701, 0.456, 0.8208], ["O", 0.6169, 0.5867, 0.4777], ["Y", 0.2856, 0.1976, 0.7765], ["Si", 0.2075, 0.8816, 0.9232], ["Si", 0.9425, 0.8228, 0.8475], ["O", 0.8971, 0.9311, 0.8731], ["O", 0.0956, 0.8587, 0.6372], ["Si", 0.386, 0.4857, 0.8631], ["O", 0.5811, 0.7315, 0.6719], ["O", 0.7767, 0.7017, 0.9147], ["O", 0.1899, 0.7928, 0.9588], ["Si", 0.8492, 0.2746, 0.7869], ["O", 0.9585, 0.7606, 0.9577], ["O", 0.2895, 0.9904, 0.9359], ["O", 0.7059, 0.9279, 0.6604]]}, "definitions": "The barrier for holes is the channel's valence edge less the insulator's, and that for electrons is the insulator's conduction edge less the channel's. By our own rule, the glass's valence edge passes over one filled level for every 20 anions, which in oxides usually puts it 0.2 to 0.7 eV under the highest, and with nitrogen can put it further. Its conduction edge passes over up to as many empty levels that are spread over fewer than ten atoms.", "run_times": ["r²SCAN and HSE06 on the channel's crystal in our DFT code (8 atoms): 322 s on 16 vCPUs (Intel Xeon).", "melt, quench and vibrations of the glass with PET-MAD, 6 runs (114 atoms): 1,018 to 1,078 s each on 4 vCPUs (Intel Xeon).", "r²SCAN relaxation of the glass in our DFT code, 6 runs (114 atoms): 362 to 572 s each on 16 vCPUs (AMD EPYC, Intel Xeon).", "levels of the glass in our DFT code, once with HSE06 and twice with dielectric-dependent PBE0, 6 runs (114 atoms): 192 to 746 s each on 16 vCPUs (AMD EPYC, Intel Xeon).", "melt and quench of the insulator on the channel with PET-MAD, 10 runs (251 atoms): 737 to 5,309 s each on 16 vCPUs (AMD EPYC, Intel Xeon).", "r²SCAN relaxation of the stack in our DFT code, 10 runs (251 atoms): 177 to 470 s each on 16 vCPUs (AMD EPYC, Intel Xeon)."]}